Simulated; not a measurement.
{"material": "amorphous SiO₂/largely crystalline HfO₂ with an oxide layer of 75% Be and 25% In", "family": "dipole layers between amorphous silica and largely crystalline hafnia", "design": {"dopant": "In", "codopant": "Be", "share": 75}, "added_cations_1e14_per_cm2": {"Be": 5.44, "In": 1.81}, "method": "Learned potentials made this structure. NEP89 quenched the two films, and PET-MAD relaxed them, and then, with every mass set to 25 u, melted the middle of the stack at 5000 K, held it at 3200 K for 4.5 ps, cooled it to 1400 K in 9 ps and then to 100 K, and relaxed it. r²SCAN at 500 eV (PAW, Γ point, dipole correction) then relaxed it for up to 12 steps, towards 0.12 eV/Å. Atoms tagged 0 stayed where the potentials put them, and those tagged 2 moved as one body. The undoped stacks' and crystalline oxides' values were calculated beforehand in the DFT code, with the same PAW files. A threshold shift is the vacuum step of a blank, which is the same stack with a layer of HfO₂, less this stack's.", "check_against_measurements": "This method missed its check: for six elements, differences between mean shifts were 0.32 V off, where 0.25 was allowed and predicting no change gives 0.44. That supports a large change's direction, and not its size. The other quantities are unchecked. No measured shift was compared for Be. No measured shift was compared for In.", "limits": "There is no silicon channel, gate metal or fixed charge, and the layer was put at the interface by hand. The potentials have no explicit long-range electrostatics. PET-MAD's energies favour large dipoles more than r²SCAN's do, so it probably exaggerates differences between layers. The slab's free faces can set its gap. The melt's height is fixed by an assumed volume for each oxide, which the added thickness mostly repeats.", "note": "This is one small glass. Its step scatters from glass to glass by 0.6 to 1.2 V, depending on the layer, so only the mean of many is a prediction. A state's shares are as the DFT code divides it among the atoms, and another division would give other shares.", "zero_of_the_shifts": "The blank only adds HfO₂ to HfO₂, which should shift nothing, yet its vacuum step lies 0.26 ± 0.05 V from that of the stack with no layer, for an unknown cause. So the zero of these shifts is unsure by about that much, and those from the blank were mostly more negative than the measured ones.", "threshold_shift_of_all_cells_V": {"mean": 0.143, "standard_error": 0.076, "cells": 128, "mean_from_the_stack_with_no_layer": 0.407}, "r2SCAN": {"vacuum_step_hafnia_less_silica_eV": -1.26, "slab_gap_eV": 3.456, "highest_filled_state_shares": {"O": 0.95, "Si": 0.0, "Hf": 0.05, "Be": 0.0, "In": 0.0}, "lowest_empty_state_shares": {"O": 0.54, "Si": 0.03, "Hf": 0.12, "Be": 0.02, "In": 0.29}, "threshold_shift_V": -0.109, "largest_force_left_eV_per_angstrom": 0.055, "dopants": {"Be": {"effective_coordination_number": 2.76, "oxygen_bond_angstrom": 1.534, "share_of_its_oxygens_on_Si": 0.69, "share_of_its_oxygens_on_Hf": 0.23}, "In": {"effective_coordination_number": 4.27, "oxygen_bond_angstrom": 2.095, "share_of_its_oxygens_on_Si": 0.44, "share_of_its_oxygens_on_Hf": 0.56}}, "Si_O_Si_bridges": 41, "oxygens_on_one_Si": 14, "O_O_bonds": 0}, "structure_from_the_learned_potentials": {"cell_angstrom": [10.5, 10.5, 28.0], "elements": "O O Si O O O O Si Si O O Si O O O Si O O Si Si Si O O Si O O O Si O O Si Si O O O O O Si Si O O O Si Si O O Si O O Si O O O O O O O O O Si O Si Si O O O O Si Si O O Si Hf O O O Hf Hf O O O Hf O Hf O Hf Hf O O Hf Hf O O O O Hf O O O O Hf Hf O Hf Hf O O O O O O O O O Hf Hf Hf Hf O O O O O Hf O O Hf O O O O Hf O O O Hf Hf O O O Hf O O O Be O O O O O O O Be In Be O Be In O Be Be", "tags": "10001011101011000110110111110011001110110101000100010101111001010000100011221212111121222222212221121212211211221112122212211111111212221122122111111111111111111", "positions_angstrom": [[0.193, 1.888, 12.298], [0.514, 7.755, 8.026], [7.578, 5.099, 6.065], [5.448, 2.96, 7.419], [1.649, 10.29, 12.867], [6.96, 9.418, 5.848], [2.594, 3.935, 16.986], [9.631, 2.495, 13.361], [2.967, 0.341, 9.568], [1.35, 4.02, 5.481], [4.041, 1.425, 14.089], [0.034, 3.964, 6.465], [1.732, 0.904, 10.451], [6.826, 6.445, 12.743], [3.249, 5.728, 5.711], [6.077, 6.374, 8.319], [7.47, 6.648, 5.491], [9.749, 6.224, 9.615], [0.777, 0.525, 11.685], [3.808, 7.034, 6.475], [7.058, 2.408, 11.516], [8.193, 2.545, 12.624], [5.039, 7.69, 5.646], [5.335, 0.766, 13.422], [0.531, 7.533, 11.537], [10.117, 10.009, 11.247], [7.625, 1.863, 10.124], [5.394, 4.711, 10.703], [6.71, 7.757, 7.752], [0.316, 5.029, 7.656], [7.907, 0.56, 9.24], [4.423, 8.982, 11.495], [4.504, 6.445, 7.849], [2.979, 3.756, 7.552], [5.81, 1.511, 12.045], [4.064, 10.219, 10.551], [10.168, 3.844, 13.947], [4.164, 3.02, 8.376], [3.495, 5.313, 13.213], [8.12, 9.939, 12.948], [4.05, 3.232, 5.228], [1.896, 6.226, 9.696], [5.555, 2.891, 5.813], [1.462, 10.235, 14.452], [9.461, 0.794, 8.659], [3.743, 1.508, 8.784], [9.966, 0.881, 7.129], [7.851, 9.772, 10.189], [0.534, 10.145, 6.817], [2.902, 4.169, 5.961], [2.411, 9.718, 8.556], [6.077, 6.069, 9.964], [6.595, 4.036, 5.301], [6.676, 3.922, 11.186], [0.008, 2.388, 6.853], [4.713, 9.697, 13.029], [8.486, 7.725, 11.538], [3.182, 7.933, 11.465], [4.363, 6.539, 13.934], [0.559, 6.25, 8.667], [9.084, 4.483, 5.899], [8.64, 9.419, 11.554], [1.488, 8.949, 7.471], [4.5, 3.922, 9.653], [8.576, 0.774, 6.319], [6.12, 1.372, 5.638], [6.996, 5.216, 7.6], [7.029, 0.372, 6.574], [1.939, 6.878, 11.232], [2.605, 8.134, 6.585], [6.599, 0.377, 8.198], [6.583, 7.89, 6.127], [3.248, 2.538, 15.488], [3.22, 9.045, 19.015], [6.504, 5.546, 22.764], [1.585, 0.298, 20.958], [4.008, 3.673, 18.533], [2.696, 9.045, 21.24], [6.538, 0.822, 14.474], [9.361, 3.796, 20.759], [6.399, 5.673, 15.31], [1.662, 5.706, 17.21], [4.866, 2.702, 16.703], [9.214, 3.79, 18.584], [4.061, 2.048, 22.728], [2.09, 9.234, 17.285], [0.109, 0.295, 22.345], [4.115, 0.299, 20.764], [9.31, 2.048, 22.719], [2.698, 2.048, 21.249], [7.946, 5.545, 21.236], [9.308, 5.551, 22.715], [6.505, 9.041, 22.764], [0.116, 5.372, 18.429], [1.252, 2.046, 22.772], [5.36, 0.292, 22.349], [4.112, 3.795, 20.765], [3.164, 7.26, 16.996], [0.044, 9.608, 15.027], [6.831, 3.793, 20.957], [4.292, 7.077, 18.672], [5.359, 7.293, 22.342], [6.227, 8.708, 15.549], [5.359, 3.794, 22.35], [7.947, 2.045, 21.242], [7.667, 3.855, 17.177], [2.889, 5.544, 19.082], [1.582, 3.796, 20.959], [0.599, 7.699, 17.452], [5.942, 0.038, 17.897], [9.359, 7.295, 20.753], [6.832, 0.294, 20.955], [8.157, 5.671, 19.019], [5.27, 5.267, 18.214], [10.135, 1.047, 16.441], [0.107, 3.796, 22.348], [7.202, 9.169, 17.202], [2.696, 5.548, 21.242], [1.251, 5.548, 22.766], [9.363, 0.3, 20.757], [9.365, 6.462, 13.872], [4.11, 7.293, 20.758], [6.504, 2.042, 22.768], [4.199, 0.576, 18.726], [8.208, 0.483, 16.813], [8.087, 2.168, 19.088], [6.784, 1.967, 17.536], [5.448, 2.242, 19.037], [10.294, 2.762, 17.313], [3.282, 0.323, 16.995], [2.872, 2.068, 19.145], [0.107, 7.295, 22.339], [8.275, 8.823, 19.004], [1.578, 7.296, 20.947], [4.062, 9.044, 22.714], [7.946, 9.044, 21.234], [6.9, 5.783, 17.117], [0.569, 10.357, 17.687], [6.83, 7.295, 20.947], [1.253, 9.042, 22.764], [9.488, 7.248, 18.679], [9.311, 9.046, 22.71], [4.06, 5.548, 22.72], [3.259, 4.11, 14.247], [10.328, 5.27, 14.279], [2.149, 5.788, 12.462], [0.743, 5.853, 15.437], [9.241, 1.395, 14.522], [6.034, 7.621, 17.972], [4.515, 4.978, 11.995], [1.482, 1.214, 15.187], [2.488, 9.128, 15.126], [5.96, 6.124, 13.959], [4.414, 8.422, 14.824], [7.965, 0.524, 14.016], [8.474, 7.332, 16.807], [9.799, 7.085, 10.813], [10.082, 7.637, 15.398], [5.787, 8.327, 11.118], [8.278, 6.824, 12.91], [6.68, 7.184, 11.361]]}, "structure_after_r2SCAN": {"cell_angstrom": [10.5, 10.5, 28.0], "elements": "O O Si O O O O Si Si O O Si O O O Si O O Si Si Si O O Si O O O Si O O Si Si O O O O O Si Si O O O Si Si O O Si O O Si O O O O O O O O O Si O Si Si O O O O Si Si O O Si Hf O O O Hf Hf O O O Hf O Hf O Hf Hf O O Hf Hf O O O O Hf O O O O Hf Hf O Hf Hf O O O O O O O O O Hf Hf Hf Hf O O O O O Hf O O Hf O O O O Hf O O O Hf Hf O O O Hf O O O Be O O O O O O O Be In Be O Be In O Be Be", "tags": "10001011101011000110110111110011001110110101000100010101111001010000100011221212111121222222212221121212211211221112122212211111111212221122122111111111111111111", "positions_angstrom": [[0.209, 1.895, 12.289], [0.514, 7.755, 8.026], [7.578, 5.099, 6.065], [5.448, 2.96, 7.419], [1.662, 10.287, 12.832], [6.96, 9.418, 5.848], [2.583, 3.91, 16.929], [9.623, 2.483, 13.337], [2.959, 0.347, 9.563], [1.35, 4.02, 5.481], [4.025, 1.4, 14.039], [0.034, 3.964, 6.465], [1.715, 0.916, 10.423], [6.809, 6.476, 12.722], [3.249, 5.728, 5.711], [6.077, 6.374, 8.319], [7.47, 6.648, 5.491], [9.763, 6.22, 9.631], [0.78, 0.531, 11.67], [3.808, 7.034, 6.475], [7.052, 2.402, 11.487], [8.193, 2.48, 12.588], [5.039, 7.69, 5.646], [5.334, 0.755, 13.39], [0.57, 7.564, 11.505], [10.11, 10.018, 11.251], [7.604, 1.891, 10.078], [5.408, 4.705, 10.701], [6.71, 7.757, 7.752], [0.316, 5.029, 7.656], [7.906, 0.571, 9.233], [4.436, 8.979, 11.474], [4.504, 6.445, 7.849], [2.979, 3.756, 7.552], [5.805, 1.5, 12.01], [4.04, 10.224, 10.56], [10.126, 3.847, 13.914], [4.164, 3.02, 8.376], [3.482, 5.29, 13.189], [8.107, 9.903, 12.962], [4.05, 3.232, 5.228], [1.908, 6.223, 9.676], [5.555, 2.891, 5.813], [1.446, 10.213, 14.412], [9.461, 0.794, 8.659], [3.743, 1.508, 8.784], [9.966, 0.881, 7.129], [7.847, 9.798, 10.199], [0.534, 10.145, 6.817], [2.902, 4.169, 5.961], [2.411, 9.718, 8.556], [6.08, 6.061, 9.959], [6.595, 4.036, 5.301], [6.692, 3.931, 11.199], [0.008, 2.388, 6.853], [4.737, 9.675, 13.007], [8.506, 7.734, 11.517], [3.219, 7.904, 11.453], [4.346, 6.513, 13.915], [0.559, 6.25, 8.667], [9.084, 4.483, 5.899], [8.636, 9.425, 11.555], [1.488, 8.949, 7.471], [4.515, 3.91, 9.655], [8.576, 0.774, 6.319], [6.12, 1.372, 5.638], [6.996, 5.216, 7.6], [7.029, 0.372, 6.574], [1.962, 6.874, 11.209], [2.605, 8.134, 6.585], [6.599, 0.377, 8.198], [6.583, 7.89, 6.127], [3.24, 2.501, 15.452], [3.209, 9.019, 18.964], [6.495, 5.52, 22.713], [1.576, 0.272, 20.907], [3.995, 3.647, 18.477], [2.687, 9.018, 21.189], [6.532, 0.832, 14.446], [9.352, 3.77, 20.709], [6.388, 5.641, 15.267], [1.653, 5.674, 17.167], [4.857, 2.675, 16.648], [9.198, 3.761, 18.534], [4.052, 2.022, 22.678], [2.093, 9.207, 17.236], [0.1, 0.268, 22.294], [4.106, 0.272, 20.713], [9.301, 2.021, 22.669], [2.69, 2.021, 21.198], [7.936, 5.519, 21.185], [9.299, 5.524, 22.665], [6.496, 9.014, 22.714], [0.097, 5.347, 18.376], [1.243, 2.02, 22.721], [5.351, 0.266, 22.298], [4.103, 3.768, 20.714], [3.158, 7.229, 16.943], [0.018, 9.592, 14.962], [6.822, 3.767, 20.906], [4.282, 7.046, 18.622], [5.35, 7.266, 22.292], [6.224, 8.689, 15.511], [5.35, 3.768, 22.299], [7.938, 2.018, 21.191], [7.665, 3.828, 17.125], [2.87, 5.518, 19.028], [1.573, 3.77, 20.908], [0.598, 7.676, 17.422], [5.937, 0.012, 17.857], [9.35, 7.268, 20.702], [6.823, 0.268, 20.904], [8.141, 5.642, 18.972], [5.252, 5.242, 18.159], [10.128, 1.026, 16.412], [0.098, 3.769, 22.297], [7.19, 9.143, 17.171], [2.686, 5.521, 21.192], [1.242, 5.522, 22.715], [9.354, 0.273, 20.706], [9.364, 6.465, 13.824], [4.101, 7.267, 20.708], [6.495, 2.016, 22.718], [4.193, 0.551, 18.68], [8.203, 0.449, 16.763], [8.075, 2.143, 19.036], [6.775, 1.939, 17.479], [5.435, 2.22, 18.974], [10.296, 2.739, 17.276], [3.282, 0.301, 16.938], [2.864, 2.044, 19.089], [0.098, 7.269, 22.289], [8.265, 8.789, 18.958], [1.569, 7.27, 20.897], [4.053, 9.017, 22.664], [7.936, 9.018, 21.184], [6.888, 5.753, 17.074], [0.568, 10.322, 17.627], [6.82, 7.268, 20.896], [1.244, 9.016, 22.714], [9.476, 7.213, 18.638], [9.302, 9.02, 22.659], [4.051, 5.522, 22.669], [3.241, 4.077, 14.206], [10.314, 5.272, 14.233], [2.145, 5.767, 12.425], [0.736, 5.835, 15.39], [9.239, 1.385, 14.496], [6.023, 7.593, 17.933], [4.522, 4.962, 11.988], [1.465, 1.188, 15.153], [2.467, 9.102, 15.082], [5.94, 6.111, 13.927], [4.403, 8.399, 14.806], [7.958, 0.526, 13.994], [8.467, 7.295, 16.768], [9.826, 7.107, 10.811], [10.076, 7.624, 15.37], [5.797, 8.344, 11.049], [8.268, 6.841, 12.884], [6.666, 7.195, 11.338]]}, "run_times": ["melt and quench of 2 cells with the learned potential PET-MAD, 64 runs (161 atoms): 4,097 to 6,039 s each on 4 vCPUs (AMD EPYC).", "r²SCAN relaxation, 128 runs (161 atoms): 120 to 942 s each on 16 vCPUs (AMD EPYC, Intel Xeon).", "HSE06 single point, 4 runs (161 atoms): 430 to 622 s each on 16 vCPUs (AMD EPYC)."]}